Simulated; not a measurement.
{"formula": "NaLi2CrCl6", "space_group": "C2/c", "property": "magnetic ground state among collinear orders", "method": {"name": "r²SCAN+U (U = 1 eV on Cr)", "program": "dft", "known_error": "On oxides and halides with a U in our tests, it told rightly whether a magnet has a net moment or is an antiferromagnet in 158 of 184, missed measured ordered moments by 0.3 μB on average, and gave an order to 10 of 11 that really have none. Its competing phases and elements may have used any of our builds. Put on one zero, their energies agreed within 0.13 meV per atom in nine of ten, but about one magnetic run in fifty ended in another state."}, "notes": ["The moments are spins alone, and a site's is that within a sphere whose radius is about 0.4 of its atom's shortest bond.", "In our tests on five chlorides and bromides, the gap in r²SCAN with a U was up to 1.5 eV too narrow."], "caution": "Some of these results are doubtful; see the notes after them.", "values": {"magnetic_order": "antiferromagnetic", "kind_of_order_is_decided_in_this_method": false, "net_moment_μB_per_formula_unit": 0.0, "site_moments_μB": {"Cr": [2.74, -2.74]}, "list_of_orders": [{"order": "spins opposed in half of the Cr–Cr pairs at 6.32 Å and none at 6.37 Å", "energy_meV_per_magnetic_atom": -0.3}, {"order": "the ground state's order (spins opposed in all of the Cr–Cr pairs at 6.32 Å and all at 6.37 Å)", "energy_meV_per_magnetic_atom": -0.2}, {"order": "spins opposed in half of the Cr–Cr pairs at 6.32 Å and half at 6.37 Å", "energy_meV_per_magnetic_atom": -0.2}, {"order": "spins opposed in none of the Cr–Cr pairs at 6.32 Å and all at 6.37 Å", "energy_meV_per_magnetic_atom": -0.2}, {"order": "parallel spins", "energy_meV_per_magnetic_atom": 0}]}, "structure": {"cell": {"a": 11.766, "b": 11.293, "c": 6.664, "beta": 97.67}, "sites": [["Na", "4e", 0, 0.0849, 0.25], ["Li", "8f", 0.1715, 0.4068, 0.3025], ["Cr", "4e", 0, 0.7377, 0.25], ["Cl", "8f", 0.1104, 0.2565, 0.0706], ["Cl", "8f", 0.1197, 0.1097, 0.6384], ["Cl", "8f", 0.1231, 0.4079, 0.6403]], "relaxed_in": "r²SCAN+U (U = 1 eV on Cr)", "starting_structure": "a calculated one from the Alexandria database"}, "ground_state": {"method": "r²SCAN+U", "program": "dft", "energy_above_hull_meV_per_atom": 32}, "notes_on_the_results": {"notes": ["By their coarse meshes of k-points, the list's energies can be several meV off.", "The lowest orders that were compared lie within 1 meV per magnetic atom of each other, so in this method the crystal would order only below about 10 K, if at all, unless other pairs of spins couple more strongly.", "The magnetic order is undecided, since the lowest states are too close to rank with confidence. One of them has a net moment of 3.0 μB per formula unit, and the values are for another. Spins are opposed in all of the Cr–Cr pairs at 6.32 Å and in all at 6.37 Å. The spins form alternating (110) layers, 3.9 to 4.3 Å apart. With its spins parallel, the net moment is 3.00 μB per formula unit, which counts the spin outside the spheres too.", "This is the lowest state found from ten collinear starts. The list's distances and energies, per Cr, are from rougher runs with fewer k-points, on the structure relaxed from parallel spins. With the full k-points, and relaxed only where that promised a gain, this state lies 0.2 meV per Cr below parallel spins. Relaxing this order promised next to no gain, so its structure is the one to which the parallel start relaxed. The order that is lowest in the list has no final run to set against this one, so the pattern of the opposed spins is in doubt. The gap depends on the order: in r²SCAN+U and on the same k-points, another state, with a net moment of 3.0 μB per formula unit, has a gap that is 0.26 eV narrower. The list leaves out further states, from −0.1 up."]}}